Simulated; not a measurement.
{"formula": "Ba3Fe3TaSi2O14", "space_group": "P321", "property": "dielectric response", "method": {"name": "r²SCAN+U (U = 2.5 eV on Fe) finite displacements for the vibrations and the Born charges, by forces and Berry phases, and HSE06 perturbation theory for the electronic permittivity, at 0 K, in its magnetic order and averaged over that order's domains", "program": "dft", "known_error": "In our tests of this method on magnetic insulators in which HSE06 gave a value, most of them with a U, the electronic permittivity was typically 5% from the measured one (12 crystals, whose mean errors reached 10%), and the static one typically 7% (15, many measured at room temperature, whose mean errors reached 21%)."}, "notes": ["Perturbation theory here doesn't take r²SCAN with spin, so the electronic permittivity is HSE06's, on the same structure.", "The indices and the reflectance, at normal incidence, hold well below the gap and above the vibrations, and the polarisability is by Clausius and Mossotti's relation. A single permittivity is a mean over directions, and the single index and the reflectance follow from the mean electronic permittivity. The principal indices are listed lowest first, and the birefringence is their spread.", "Tensors have x along a and y in the plane of a and b, and a Born tensor is that of the atom at its site's listed position, with a row for each direction of the field. An element's sites are numbered in the structure's order.", "The listed frequencies are harmonic, at Γ and transverse, with each degenerate set given once. Stability away from Γ wasn't calculated.", "The static permittivity is for a cell that keeps its shape, so it leaves out any part from a piezoelectric strain.", "The values leave out spin–orbit coupling.", "The remaining notes are on the crystal's structure and ground state.", "In our tests on oxides, the gap in r²SCAN with a U missed measured ones by 0.5 eV on average, and was about as often too wide as too narrow.", "r²SCAN+U can choose the wrong magnetic order, or give one to a crystal that really has none."], "caution": "The crystal's structure or ground state is in some doubt; see the notes after the results.", "structure": {"cell": {"a": 8.58, "c": 5.248}, "sites": [["Ba", "3e", 0.4321, 0, 0], ["Fe", "3f", 0.7477, 0, 0.5], ["Ta", "1a", 0, 0, 0], ["Si", "2d", "1/3", "2/3", 0.5231], ["O", "2d", "1/3", "2/3", 0.2187], ["O", "6g", 0.101, 0.2158, 0.2233], ["O", "6g", 0.177, 0.7017, 0.6473]], "relaxed_in": "r²SCAN+U (U = 2.5 eV on Fe)", "starting_structure": "a calculated one from the Materials Project"}, "values": {"static_permittivity": 13.5, "electronic_permittivity": 3.53, "ionic_permittivity": 9.93, "refractive_index": 1.88, "principal_refractive_indices": [1.853, 1.853, 1.927], "birefringence": 0.074, "reflectance_below_the_gap": 0.093, "electronic_polarisability_Å3_per_formula_unit": 36.5, "static_permittivity_tensor": [[11.8, 0, 0], [0, 11.8, 0], [0, 0, 16.8]], "electronic_permittivity_tensor": [[3.44, 0, 0], [0, 3.44, 0], [0, 0, 3.71]], "born_charges_e": [{"site": "Ba", "mean": 2.76, "tensor": [[3.09, 0, 0], [0, 2.61, -0.04], [0, 0.09, 2.59]]}, {"site": "Fe", "mean": 3.16, "tensor": [[3.23, 0, 0], [0, 2.71, -0.23], [0, 0.61, 3.56]]}, {"site": "Ta", "mean": 6.66, "tensor": [[5.64, 0, 0], [0, 5.64, 0], [0, 0, 8.71]]}, {"site": "Si", "mean": 3.44, "tensor": [[3.72, 0.09, 0], [-0.09, 3.72, 0], [0, 0, 2.9]]}, {"site": "O1", "mean": -1.96, "tensor": [[-1.84, 0.01, 0], [-0.01, -1.84, 0], [0, 0, -2.2]]}, {"site": "O2", "mean": -2.44, "tensor": [[-1.66, -0.09, -0.66], [-0.02, -2.5, -0.91], [-0.78, -1.16, -3.18]]}, {"site": "O3", "mean": -2.12, "tensor": [[-3.18, 0.35, -0.03], [0.49, -1.62, 0.15], [0.02, 0.11, -1.58]]}], "infrared_active_frequencies_cm-1": [67, 81, 81, 91, 97, 121, 125, 128, 138, 177, 185, 215, 224, 242, 243, 271, 282, 292, 316, 408, 421, 445, 478, 479, 521, 542, 562, 565, 629, 637, 844, 876, 907, 976], "permittivity_that_each_adds": [1.07, 0.16, 0.5, 0.03, 0.43, 0.12, 0.68, 0.53, 0.5, 1.35, 0.05, 0.91, 0.09, 0.3, 0.04, 0.06, 0.4, 0.0, 0.14, 0.77, 0.11, 0.01, 0.03, 0.19, 0.0, 0.76, 0.02, 0.04, 0.0, 0.29, 0.2, 0.0, 0.08, 0.07], "other_optical_frequencies_cm-1": [97, 181, 191, 218, 327, 504, 569, 800, 883, 988], "highest_polar_longitudinal_frequency_cm-1": 1014}, "ground_state": {"method": "r²SCAN+U", "program": "dft", "energy_above_hull_meV_per_atom": 0, "magnetic_order": "ferrimagnetic", "kind_of_order_is_decided_in_this_method": false}, "notes_on_the_results": {"notes": ["Of the 9.93 that the ions add to the mean permittivity, 1.35 comes from the vibration at 177 cm⁻¹ (kinetic energy 64% O and 19% Fe), 1.07 from that at 67 cm⁻¹ (43% O, 29% Ta and 26% Ba) and 0.91 from that at 215 cm⁻¹ (66% O, 13% Si and 13% Ba). The polar vibrations' mean frequency, weighted by what each adds and taken over inverse squares, is 130 cm⁻¹.", "The lowest optical vibration's kinetic energy is 43% O, 29% Ta and 26% Ba, and the highest one's 56% O and 44% Si.", "For comparison, the crystal was relaxed again and calculated wholly in PBEsol, with a U of 3.5 eV on Fe. Its volume there is 1.5% smaller. That gives a mean electronic permittivity of 4.23 and a static one of 15.2, with the lowest vibration at 64 cm⁻¹. That relaxation, and any run in PBEsol with phonons or Berry phases, count in this record's times, but not in its values.", "The remaining notes are on the crystal's structure and ground state.", "The magnetic order is undecided, since most of the net moment is that of Fe spins, alone or in chains or layers, on which the other spins' couplings largely cancel, and no order was obtained that differs only in that these alternate.", "A non-collinear magnetic order, of which none was calculated, is likely to be lower."]}, "run_times": {"this_property": ["r²SCAN+U finite-difference Γ-point phonons with their ground state (23 atoms, 36 k-points, spin-polarised): 28 min on 16 vCPUs (AMD EPYC).", "r²SCAN+U single point with Berry-phase polarisation, 70 runs (23 atoms, 45 k-points, spin-polarised): 59 s to 1.8 min each on 16 vCPUs (AMD EPYC), summing to 1.7 h.", "HSE06 single point (23 atoms, 9 k-points, spin-polarised): 36 s on 16 vCPUs (AMD EPYC).", "HSE06 DFPT permittivity and Born charges with their ground state (23 atoms, 9 k-points, spin-polarised): 6.3 min on 32 vCPUs (AMD EPYC).", "PBEsol+U single point (23 atoms, 36 k-points, spin-polarised): 39 s on 4 vCPUs (AMD EPYC).", "PBEsol+U single point (23 atoms, 120 k-points, spin-polarised): 29 s on 16 vCPUs (AMD EPYC).", "PBEsol+U relaxation (23 atoms, 36 k-points, spin-polarised, 8 steps): 29 s on 16 vCPUs (AMD EPYC).", "PBEsol+U single point with band energies, 3 runs (23 atoms, 120 k-points, spin-polarised): from 29 s (bands at 15 k-points) to 59 s (bands at 79 k-points) on 16 vCPUs (AMD EPYC), summing to 2.0 min.", "PBEsol+U DFPT Γ-point phonons, permittivity and Born charges with their ground state (23 atoms, 48 k-points, 360-point k-mesh for the field's response in a reduced basis, spin-polarised): 29 min on 32 vCPUs (AMD EPYC).", "Together these used 55 vCPU-hours."]}}